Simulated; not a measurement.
{"pair": "C–In", "atomic_numbers": [6, 49], "series": ["Short-range repulsion between C and another atom", "Short-range repulsion between In and another atom"], "about": "The energy of two neutral atoms as they're pushed together, over that of the separate atoms in the same method. It sets how an ion scatters and slows in plasma etching, sputtering and implantation. Each value is that of the lowest electronic state found with the nuclei at rest. A real collision can be too fast to stay in that state, and can eject electrons, and in a solid the neighbours change the last few eV.", "method": "All-electron calculations in PySCF, spin-unrestricted, with scalar relativity (spin-free X2C), Gaussian nuclei, density fitting and no spin–orbit coupling. The basis is Dyall's uncontracted all-electron triple-zeta one, to which we added even-tempered diffuse functions, and d and f functions in its gaps. It has no counterpoise correction. Of the functionals, r²SCAN is the main one, and only ωB97M-V has a term for dispersion.", "search": "At each distance r²SCAN searched the spins and the numbers of filled σ, π, δ and φ orbitals, in the like double-zeta basis, with real orbitals and the symmetry C2v. It moved one electron at a time, tried the neighbouring distances' configurations and orbitals, and tried opposite spins on the two atoms. The other methods ranked up to twelve of its configurations within 2 eV of its lowest, in that basis. Its own lowest few and each of theirs were then run in the triple-zeta basis, where each method gives its lowest. They all start from r²SCAN's orbitals, so they can miss a state that it puts higher or lacks, as where Hartree–Fock would part the two spins further, or slide into another of the same symmetry. No solution's stability was tested, so one may be a saddle point, and too high. For each free atom, up to eight within 2 eV were run in every method. A d-block atom was also run from every high-spin filling of its s and d orbitals, and of their hybrids. Under about 100 eV, Hartree–Fock then made a like search of its own for the pair, and gives the lower of its two results. MP2 and CCSD(T) weren't run on that search's states.", "correlated_methods": "CCSD(T) is unrestricted MP2 in the triple-zeta basis, plus the difference between CCSD(T) and MP2 in the double-zeta one, without its highest empty orbitals. For the pair it's the lowest over the configurations that are lowest in r²SCAN, ωB97M-V or MP2. A run with an amplitude over 0.6 has broken down, and isn't counted, for the pair or for an atom. CCSD(T) also needs the same Hartree–Fock determinant in both bases. So under 100 eV it isn't given where a jump in the difference between their MP2 correlation energies suggests otherwise, as at about 0.2% of points. MP2 and CCSD(T) correlate the outer 27 of the 55 electrons, and are given only at distances where a gap still lies between those and the rest. In MP2 tests of four heavy pairs that freeze shallow shells, that raised the repulsion by up to 4% at 20 to 110 eV, and by up to 16% at a few eV.", "formulas": "ZBL, Kr–C and Molière aren't calculations of this pair. They're the general screened Coulomb formulas that simulators of sputtering and implantation use, with the last two on Firsov's screening length, as in SDTrimSP's manual (Mutzke et al., report IPP 2019-02).", "numerical_checks": "A sample of 89 pairs was searched again, about twice as widely. Atoms with open d shells are the hardest to search, and there is one such atom in 39 of those pairs, and two in 14. Of the sample's 1845 distances, the second search was over 0.05 eV lower at 5 (at worst by 0.08 eV, for Mg–La at 2.2 Å, or 4% of its energy of 2.11 eV), and the first at 4 (at worst by 0.12 eV, for Br–Zr at 2 Å, or 7.1% of its energy of -1.67 eV). At 24 test geometries of 12 pairs, a much finer grid, exact integrals on the same density, and dropping fewer nearly dependent functions each moved r²SCAN's repulsion by at most 0.004 eV, and at most 0.7%.", "lab_check": "This sort of pair hasn't been checked against measurements, which we have only for pairs of noble gases. Pairs of noble gases missed our check against 26 curves of 14 pairs, which were fitted to the scattering of fast beams between 1954 and 1974, and mostly come from one review (Leonas, Sov. Phys. Usp. 15, 266 (1973)). At the middles of those curves, from 0.4 to 78 eV, r²SCAN's closest approach is off by a mean 5.4% (the mark was 5%, the signed mean is +3.7% and the worst 13%), CCSD(T)'s by 5.4% and the ZBL formula's by 9.7%. In its changes between pairs, of a mean 0.61 Å, r²SCAN is off by 21% (the mark was a third), with the right sign in 219 of the 222 over 0.1 Å.", "free_atoms_in_r²SCAN": {"C": {"spin": 2, "highest_filled_level_eV": -6.57}, "In": {"spin": 1, "highest_filled_level_eV": -3.06}}, "energies_eV": [{"distance_Å": 0.15, "r²SCAN": 9678.6, "LDA": 9669.2, "PBE0": 9676.9, "ωB97M-V": 9679.0, "Hartree–Fock": 9684.2, "MP2": 9679.5, "CCSD(T)": 9680.2, "ZBL": 9811.8, "Kr–C": 9604.5, "Molière": 9218.1}, {"distance_Å": 0.2, "r²SCAN": 5677.4, "LDA": 5668.6, "PBE0": 5676.6, "ωB97M-V": 5678.4, "Hartree–Fock": 5685.5, "MP2": 5681.0, "CCSD(T)": 5681.7, "ZBL": 5640.9, "Kr–C": 5536.6, "Molière": 5359.0}, {"distance_Å": 0.25, "r²SCAN": 3554.0, "LDA": 3546.5, "PBE0": 3553.2, "ωB97M-V": 3554.5, "Hartree–Fock": 3559.9, "MP2": 3555.9, "CCSD(T)": 3556.4, "ZBL": 3521.9, "Kr–C": 3481.8, "Molière": 3430.2}, {"distance_Å": 0.3, "r²SCAN": 2328.1, "LDA": 2321.7, "PBE0": 2327.6, "ωB97M-V": 2328.6, "Hartree–Fock": 2332.8, "MP2": 2329.0, "CCSD(T)": 2329.6, "ZBL": 2324.3, "Kr–C": 2316.2, "Molière": 2343.2}, {"distance_Å": 0.35, "r²SCAN": 1596.6, "LDA": 1590.8, "PBE0": 1596.2, "ωB97M-V": 1597.2, "Hartree–Fock": 1600.7, "MP2": 1597.1, "CCSD(T)": 1597.6, "ZBL": 1598.1, "Kr–C": 1603.2, "Molière": 1675.7}, {"distance_Å": 0.4, "r²SCAN": 1142.4, "LDA": 1137.0, "PBE0": 1142.1, "ωB97M-V": 1143.1, "Hartree–Fock": 1146.2, "MP2": 1142.8, "CCSD(T)": 1143.3, "ZBL": 1134.6, "Kr–C": 1143.4, "Molière": 1238.7}, {"distance_Å": 0.45, "r²SCAN": 843.8, "LDA": 838.8, "PBE0": 843.6, "ωB97M-V": 844.5, "Hartree–Fock": 847.8, "MP2": 844.4, "CCSD(T)": 844.8, "ZBL": 826.6, "Kr–C": 835.0, "Molière": 938.2}, {"distance_Å": 0.5, "r²SCAN": 630.8, "LDA": 626.1, "PBE0": 630.6, "ωB97M-V": 631.4, "Hartree–Fock": 634.5, "MP2": 631.4, "CCSD(T)": 631.8, "ZBL": 615.1, "Kr–C": 621.9, "Molière": 723.7}, {"distance_Å": 0.6, "r²SCAN": 354.8, "LDA": 350.9, "PBE0": 354.5, "ωB97M-V": 355.1, "Hartree–Fock": 357.7, "MP2": 354.7, "CCSD(T)": 355.2, "ZBL": 358.4, "Kr–C": 361.8, "Molière": 447.5}, {"distance_Å": 0.7, "r²SCAN": 204.2, "LDA": 201.1, "PBE0": 204.0, "ωB97M-V": 204.5, "Hartree–Fock": 206.9, "MP2": 203.9, "CCSD(T)": 204.5, "ZBL": 219.9, "Kr–C": 221.2, "Molière": 286.6}, {"distance_Å": 0.8, "r²SCAN": 122.2, "LDA": 119.6, "PBE0": 122.2, "ωB97M-V": 122.4, "Hartree–Fock": 125.1, "MP2": 121.8, "CCSD(T)": 122.6, "ZBL": 140.2, "Kr–C": 140.5, "Molière": 187.9}, {"distance_Å": 0.9, "r²SCAN": 75.76, "LDA": 73.43, "PBE0": 75.79, "ωB97M-V": 75.97, "Hartree–Fock": 78.84, "MP2": 75.38, "CCSD(T)": 76.15, "ZBL": 92.08, "Kr–C": 91.97, "Molière": 125.4}, {"distance_Å": 1.0, "r²SCAN": 48.01, "LDA": 45.9, "PBE0": 48.09, "ωB97M-V": 48.25, "Hartree–Fock": 51.24, "MP2": 47.67, "CCSD(T)": 48.43, "ZBL": 61.93, "Kr–C": 61.61, "Molière": 84.71}, {"distance_Å": 1.1, "r²SCAN": 30.56, "LDA": 28.64, "PBE0": 30.68, "ωB97M-V": 30.86, "Hartree–Fock": 33.91, "MP2": 30.29, "CCSD(T)": 30.99, "ZBL": 42.48, "Kr–C": 42.03, "Molière": 57.83}, {"distance_Å": 1.2, "r²SCAN": 19.17, "LDA": 17.4, "PBE0": 19.33, "ωB97M-V": 19.55, "Hartree–Fock": 22.6, "MP2": 18.96, "CCSD(T)": 19.59, "ZBL": 29.65, "Kr–C": 29.09, "Molière": 39.81}, {"distance_Å": 1.3, "r²SCAN": 11.58, "LDA": 9.966, "PBE0": 11.78, "ωB97M-V": 12.04, "Hartree–Fock": 14.98, "MP2": 11.69, "CCSD(T)": 11.99, "ZBL": 21.01, "Kr–C": 20.36, "Molière": 27.6}, {"distance_Å": 1.4, "r²SCAN": 6.522, "LDA": 5.037, "PBE0": 6.728, "ωB97M-V": 7.023, "Hartree–Fock": 9.599, "MP2": 6.443, "CCSD(T)": 6.857, "ZBL": 15.09, "Kr–C": 14.38, "Molière": 19.25}, {"distance_Å": 1.5, "r²SCAN": 3.185, "LDA": 1.819, "PBE0": 3.389, "ωB97M-V": 3.699, "Hartree–Fock": 5.862, "MP2": 3.177, "CCSD(T)": 3.46, "ZBL": 10.98, "Kr–C": 10.24, "Molière": 13.5}, {"distance_Å": 1.6, "r²SCAN": 1.041, "LDA": -0.219, "PBE0": 1.233, "ωB97M-V": 1.544, "Hartree–Fock": 2.971, "MP2": 1.131, "CCSD(T)": 1.265, "ZBL": 8.089, "Kr–C": 7.331, "Molière": 9.503}, {"distance_Å": 1.8, "r²SCAN": -1.757, "LDA": -2.583, "PBE0": -1.637, "ωB97M-V": -1.403, "Hartree–Fock": -0.338, "MP2": -1.438, "CCSD(T)": -1.358, "ZBL": 4.53, "Kr–C": 3.814, "Molière": 4.766}, {"distance_Å": 2.0, "r²SCAN": -2.853, "LDA": -3.547, "PBE0": -2.73, "ωB97M-V": -2.524, "Hartree–Fock": -1.644, "MP2": -2.53, "CCSD(T)": -2.465, "ZBL": 2.634, "Kr–C": 2.015, "Molière": 2.42}], "closest_approach": {"about": "The turning point of a head-on collision with that energy in the centre-of-mass frame, by interpolating each method's energies.", "values": [{"energy_eV": 1, "distance_Å": {"r²SCAN": 1.602, "LDA": 1.535, "PBE0": 1.612, "ωB97M-V": 1.629, "Hartree–Fock": 1.697, "MP2": 1.608, "CCSD(T)": 1.615, "ZBL": 2.389, "Kr–C": 2.224, "Molière": 2.265}, "formulas'_errors_in_%_of_r²SCAN's_distance": {"ZBL": 49.1, "Kr–C": 38.8, "Molière": 41.4}, "of_the_methods_but_Hartree–Fock": {"spread_in_%_of_r²SCAN's_distance": 5.8, "against_ZBL": "all stop the atoms closer together"}}, {"energy_eV": 3, "distance_Å": {"r²SCAN": 1.507, "LDA": 1.458, "PBE0": 1.515, "ωB97M-V": 1.529, "Hartree–Fock": 1.599, "MP2": 1.507, "CCSD(T)": 1.518, "ZBL": 1.951, "Kr–C": 1.875, "Molière": 1.936}, "formulas'_errors_in_%_of_r²SCAN's_distance": {"ZBL": 29.4, "Kr–C": 24.4, "Molière": 28.5}, "of_the_methods_but_Hartree–Fock": {"spread_in_%_of_r²SCAN's_distance": 4.7, "against_ZBL": "all stop the atoms closer together"}}, {"energy_eV": 10, "distance_Å": {"r²SCAN": 1.327, "LDA": 1.299, "PBE0": 1.331, "ωB97M-V": 1.336, "Hartree–Fock": 1.391, "MP2": 1.328, "CCSD(T)": 1.334, "ZBL": 1.53, "Kr–C": 1.507, "Molière": 1.585}, "formulas'_errors_in_%_of_r²SCAN's_distance": {"ZBL": 15.3, "Kr–C": 13.5, "Molière": 19.5}, "of_the_methods_but_Hartree–Fock": {"spread_in_%_of_r²SCAN's_distance": 2.7, "against_ZBL": "all stop the atoms closer together"}}, {"energy_eV": 30, "distance_Å": {"r²SCAN": 1.104, "LDA": 1.09, "PBE0": 1.105, "ωB97M-V": 1.106, "Hartree–Fock": 1.13, "MP2": 1.102, "CCSD(T)": 1.107, "ZBL": 1.197, "Kr–C": 1.191, "Molière": 1.277}, "formulas'_errors_in_%_of_r²SCAN's_distance": {"ZBL": 8.4, "Kr–C": 7.9, "Molière": 15.7}, "of_the_methods_but_Hartree–Fock": {"spread_in_%_of_r²SCAN's_distance": 1.5, "against_ZBL": "all stop the atoms closer together"}}, {"energy_eV": 100, "distance_Å": {"r²SCAN": 0.841, "LDA": 0.836, "PBE0": 0.841, "ωB97M-V": 0.842, "Hartree–Fock": 0.848, "MP2": 0.84, "CCSD(T)": 0.842, "ZBL": 0.88, "Kr–C": 0.88, "Molière": 0.957}, "formulas'_errors_in_%_of_r²SCAN's_distance": {"ZBL": 4.6, "Kr–C": 4.6, "Molière": 13.8}, "of_the_methods_but_Hartree–Fock": {"spread_in_%_of_r²SCAN's_distance": 0.7, "against_ZBL": "all stop the atoms closer together"}}, {"energy_eV": 300, "distance_Å": {"r²SCAN": 0.63, "LDA": 0.628, "PBE0": 0.63, "ωB97M-V": 0.63, "Hartree–Fock": 0.632, "MP2": 0.63, "CCSD(T)": 0.63, "ZBL": 0.635, "Kr–C": 0.637, "Molière": 0.689}, "formulas'_errors_in_%_of_r²SCAN's_distance": {"ZBL": 0.9, "Kr–C": 1.1, "Molière": 9.5}, "of_the_methods_but_Hartree–Fock": {"spread_in_%_of_r²SCAN's_distance": 0.4, "against_ZBL": "all stop the atoms closer together"}}, {"energy_eV": 1000, "distance_Å": {"r²SCAN": 0.4215, "LDA": 0.4207, "PBE0": 0.4215, "ωB97M-V": 0.4216, "Hartree–Fock": 0.4222, "MP2": 0.4216, "CCSD(T)": 0.4217, "ZBL": 0.4195, "Kr–C": 0.4209, "Molière": 0.4382}, "formulas'_errors_in_%_of_r²SCAN's_distance": {"ZBL": -0.5, "Kr–C": -0.2, "Molière": 4.0}, "of_the_methods_but_Hartree–Fock": {"spread_in_%_of_r²SCAN's_distance": 0.2, "against_ZBL": "all stop the atoms farther apart"}}, {"energy_eV": 3000, "distance_Å": {"r²SCAN": 0.2694, "LDA": 0.2691, "PBE0": 0.2694, "ωB97M-V": 0.2694, "Hartree–Fock": 0.2696, "MP2": 0.2695, "CCSD(T)": 0.2695, "ZBL": 0.2686, "Kr–C": 0.2676, "Molière": 0.2668}, "formulas'_errors_in_%_of_r²SCAN's_distance": {"ZBL": -0.3, "Kr–C": -0.7, "Molière": -1.0}, "of_the_methods_but_Hartree–Fock": {"spread_in_%_of_r²SCAN's_distance": 0.1, "against_ZBL": "all stop the atoms farther apart"}}]}, "momentum_transfer_cross_section": {"about": "The classical scattering integral of 1 − cos θ over the impact area, at that energy in the centre-of-mass frame, by our own quadrature. A calculated curve counts only where it's positive, so the pair's attraction is left out. The nuclear stopping is the energy that the moving atom loses to one at rest, integrated over the impact area, and so is that area times half its loss in a head-on collision. It's for the elements' mean masses, and leaves out electronic stopping.", "values": [{"energy_eV": 100, "area_Å²": {"r²SCAN": 2.68, "LDA": 2.64, "PBE0": 2.68, "ωB97M-V": 2.68, "Hartree–Fock": 2.74, "MP2": 2.67, "CCSD(T)": 2.69, "ZBL": 2.96, "Kr–C": 2.96, "Molière": 3.48}, "formulas'_errors_in_%_of_r²SCAN's_area": {"ZBL": 10.5, "Kr–C": 10.5, "Molière": 29.8}, "nuclear_stopping": {"C on In": {"energy_in_the_laboratory_eV": 110, "eV_Å²": {"r²SCAN": 50.7, "ZBL": 56.1}}, "In on C": {"energy_in_the_laboratory_eV": 1056, "eV_Å²": {"r²SCAN": 485.0, "ZBL": 536.0}}}}, {"energy_eV": 300, "area_Å²": {"r²SCAN": 1.54, "LDA": 1.52, "PBE0": 1.54, "ωB97M-V": 1.54, "Hartree–Fock": 1.55, "MP2": 1.53, "CCSD(T)": 1.54, "ZBL": 1.6, "Kr–C": 1.61, "Molière": 1.91}, "formulas'_errors_in_%_of_r²SCAN's_area": {"ZBL": 4.5, "Kr–C": 4.9, "Molière": 24.3}, "nuclear_stopping": {"C on In": {"energy_in_the_laboratory_eV": 331, "eV_Å²": {"r²SCAN": 87.3, "ZBL": 91.2}}, "In on C": {"energy_in_the_laboratory_eV": 3168, "eV_Å²": {"r²SCAN": 834.0, "ZBL": 872.0}}}}, {"energy_eV": 1000, "area_Å²": {"r²SCAN": 0.747, "LDA": 0.744, "PBE0": 0.747, "ωB97M-V": 0.748, "Hartree–Fock": 0.749, "MP2": 0.748, "CCSD(T)": 0.748, "ZBL": 0.737, "Kr–C": 0.743, "Molière": 0.84}, "formulas'_errors_in_%_of_r²SCAN's_area": {"ZBL": -1.4, "Kr–C": -0.6, "Molière": 12.4}, "nuclear_stopping": {"C on In": {"energy_in_the_laboratory_eV": 1105, "eV_Å²": {"r²SCAN": 142.0, "ZBL": 140.0}}, "In on C": {"energy_in_the_laboratory_eV": 10559, "eV_Å²": {"r²SCAN": 1350.0, "ZBL": 1330.0}}}}, {"energy_eV": 3000, "area_Å²": {"r²SCAN": 0.325, "LDA": 0.324, "PBE0": 0.325, "ωB97M-V": 0.325, "Hartree–Fock": 0.326, "MP2": 0.325, "CCSD(T)": 0.325, "ZBL": 0.323, "Kr–C": 0.323, "Molière": 0.336}, "formulas'_errors_in_%_of_r²SCAN's_area": {"ZBL": -0.7, "Kr–C": -0.6, "Molière": 3.4}, "nuclear_stopping": {"C on In": {"energy_in_the_laboratory_eV": 3314, "eV_Å²": {"r²SCAN": 185.0, "ZBL": 183.0}}, "In on C": {"energy_in_the_laboratory_eV": 31678, "eV_Å²": {"r²SCAN": 1770.0, "ZBL": 1750.0}}}}]}, "electronic_states": {"about": "In r²SCAN. The screening is the energy as a share of the bare nuclei's repulsion. The spin is the excess of electrons with one spin over those with the other, or 2S. Where S² is well over S(S + 1), the determinant mixes several spin states, and its spin needn't be the true ground state's. Other methods' spins are given where their lowest configuration's differs. A dipole is positive if the second atom's end is. The next configuration's energy is over the lowest's, and is given only where one that was run lies within 1 eV. It has to differ in its numbers of σ, π, δ or φ electrons, or of doubly filled orbitals.", "values": [{"distance_Å": 0.15, "screening": 0.343, "electrons": "23 σ, 24 π, 8 δ", "spin": 1, "S²": 0.75, "highest_filled_level_eV": -7.38, "dipole_D": 0.23, "next_configuration_eV": 0.13, "starts_tried": 5}, {"distance_Å": 0.2, "screening": 0.268, "electrons": "24 σ, 23 π, 8 δ", "spin": 1, "S²": 0.76, "highest_filled_level_eV": -6.4, "dipole_D": -0.6, "next_configuration_eV": 0.95, "starts_tried": 6}, {"distance_Å": 0.25, "screening": 0.21, "electrons": "24 σ, 23 π, 8 δ", "spin": 1, "S²": 0.76, "highest_filled_level_eV": -6.57, "dipole_D": -0.42, "next_configuration_eV": 0.25, "starts_tried": 6}, {"distance_Å": 0.3, "screening": 0.165, "electrons": "23 σ, 24 π, 8 δ", "spin": 1, "S²": 0.76, "highest_filled_level_eV": -6.54, "dipole_D": 1.23, "next_configuration_eV": 0.47, "starts_tried": 6}, {"distance_Å": 0.35, "screening": 0.132, "electrons": "23 σ, 24 π, 8 δ", "spin": 1, "S²": 0.75, "highest_filled_level_eV": -6.62, "dipole_D": 0.8, "next_configuration_eV": 0.93, "starts_tried": 6}, {"distance_Å": 0.4, "screening": 0.108, "electrons": "23 σ, 24 π, 8 δ", "spin": 1, "S²": 0.75, "highest_filled_level_eV": -6.55, "dipole_D": 0.2, "next_configuration_eV": 0.95, "starts_tried": 6}, {"distance_Å": 0.45, "screening": 0.0897, "electrons": "24 σ, 23 π, 8 δ", "spin": 1, "S²": 0.76, "highest_filled_level_eV": -5.77, "dipole_D": -2.81, "next_configuration_eV": 0.05, "starts_tried": 6}, {"distance_Å": 0.5, "screening": 0.0745, "electrons": "24 σ, 23 π, 8 δ", "spin": 1, "S²": 0.76, "highest_filled_level_eV": -5.71, "dipole_D": -2.27, "starts_tried": 6}, {"distance_Å": 0.6, "screening": 0.0503, "electrons": "24 σ, 23 π, 8 δ", "spin": 1, "S²": 0.76, "highest_filled_level_eV": -5.56, "dipole_D": -1.62, "starts_tried": 6}, {"distance_Å": 0.7, "screening": 0.0338, "electrons": "24 σ, 23 π, 8 δ", "spin": 1, "S²": 0.76, "highest_filled_level_eV": -5.7, "dipole_D": -1.34, "starts_tried": 6}, {"distance_Å": 0.8, "screening": 0.0231, "electrons": "24 σ, 23 π, 8 δ", "spin": 1, "S²": 0.76, "highest_filled_level_eV": -5.89, "dipole_D": -0.92, "starts_tried": 6}, {"distance_Å": 0.9, "screening": 0.0161, "electrons": "24 σ, 23 π, 8 δ", "spin": 1, "S²": 0.75, "highest_filled_level_eV": -6.06, "dipole_D": -0.36, "starts_tried": 6}, {"distance_Å": 1.0, "screening": 0.0113, "electrons": "24 σ, 23 π, 8 δ", "spin": 1, "S²": 0.75, "highest_filled_level_eV": -6.17, "dipole_D": 0.25, "starts_tried": 6}, {"distance_Å": 1.1, "screening": 0.00794, "electrons": "24 σ, 23 π, 8 δ", "spin": 1, "S²": 0.75, "highest_filled_level_eV": -6.17, "dipole_D": 0.84, "next_configuration_eV": 1.0, "starts_tried": 6}, {"distance_Å": 1.2, "screening": 0.00543, "electrons": "24 σ, 23 π, 8 δ", "spin": 1, "S²": 0.76, "highest_filled_level_eV": -6.07, "dipole_D": 1.35, "starts_tried": 6}, {"distance_Å": 1.3, "screening": 0.00356, "electrons": "24 σ, 23 π, 8 δ", "spin": 1, "S²": 0.76, "highest_filled_level_eV": -5.88, "dipole_D": 1.8, "starts_tried": 9}, {"distance_Å": 1.4, "screening": 0.00216, "electrons": "24 σ, 23 π, 8 δ", "spin": 1, "S²": 0.76, "highest_filled_level_eV": -5.65, "dipole_D": 2.18, "starts_tried": 11}, {"distance_Å": 1.5, "screening": 0.00113, "electrons": "24 σ, 23 π, 8 δ", "spin": 1, "S²": 0.77, "highest_filled_level_eV": -5.41, "dipole_D": 2.48, "next_configuration_eV": 0.7, "starts_tried": 11}, {"distance_Å": 1.6, "screening": 0.000393, "electrons": "24 σ, 23 π, 8 δ", "spin": 1, "S²": 0.79, "highest_filled_level_eV": -5.16, "dipole_D": 2.73, "spin_in_other_methods": {"Hartree–Fock": 3}, "next_configuration_eV": 0.13, "starts_tried": 13}, {"distance_Å": 1.8, "screening": -0.000747, "electrons": "25 σ, 22 π, 8 δ", "spin": 3, "S²": 3.76, "highest_filled_level_eV": -5.18, "dipole_D": 1.34, "next_configuration_eV": 0.72, "starts_tried": 13}, {"distance_Å": 2.0, "screening": -0.00135, "electrons": "25 σ, 22 π, 8 δ", "spin": 3, "S²": 3.76, "highest_filled_level_eV": -5.35, "dipole_D": 1.87, "starts_tried": 13}]}, "convergence_with_the_basis": [{"distance_Å": 0.25, "r²SCAN_eV": {"double_zeta": 3562.6, "triple_zeta": 3554.0, "quadruple_zeta": 3552.9}, "triple_over_quadruple_in_%": 0.0}, {"distance_Å": 0.6, "r²SCAN_eV": {"double_zeta": 359.5, "triple_zeta": 354.8, "quadruple_zeta": 354.1}, "triple_over_quadruple_in_%": 0.2}, {"distance_Å": 1.1, "r²SCAN_eV": {"double_zeta": 31.54, "triple_zeta": 30.56, "quadruple_zeta": 30.44}, "triple_over_quadruple_in_%": 0.4}, {"distance_Å": 1.5, "r²SCAN_eV": {"double_zeta": 3.359, "triple_zeta": 3.185, "quadruple_zeta": 3.162}, "triple_over_quadruple_in_%": 0.8}], "against_VASP": {"about": "How close VASP's PAW files can come. These are other runs than those above: r²SCAN without spin and with Fermi smearing of 0.3 eV, for the pair and its atoms, so that both codes treat spin and occupations alike. The values are free energies. VASP had its PBE-made files, a cubic box of 11 Å and the stated cutoff. Its error is against PySCF with all electrons, and includes those of its frozen cores, its overlapping spheres, its cutoff and its box, and that of PySCF's basis. The box's reached 3.5% in tests with Cs, at 3 eV. VASP's error is given as a percentage only where the all-electron repulsion is over 3 eV. A null is a run that didn't converge or finish, as VASP's may not where its spheres overlap far.", "values": [{"distance_Å": 0.7, "all_electrons_eV": 203.2, "VASP_eV": {"C and In at 400 eV": 99.4, "C and In_d at 400 eV": 183.1, "C_h_GW and In_sv_GW at 900 eV": 182.8}, "error_in_%": {"C and In at 400 eV": -51.1, "C and In_d at 400 eV": -9.9, "C_h_GW and In_sv_GW at 900 eV": -10.0}}, {"distance_Å": 0.8, "all_electrons_eV": 121.2, "VASP_eV": {"C and In at 400 eV": 72.91, "C and In_d at 400 eV": 119.3, "C_h_GW and In_sv_GW at 900 eV": 114.0}, "error_in_%": {"C and In at 400 eV": -39.8, "C and In_d at 400 eV": -1.5, "C_h_GW and In_sv_GW at 900 eV": -5.9}}, {"distance_Å": 0.9, "all_electrons_eV": 74.72, "VASP_eV": {"C and In at 400 eV": 53.12, "C and In_d at 400 eV": 76.67, "C_h_GW and In_sv_GW at 900 eV": 73.18}, "error_in_%": {"C and In at 400 eV": -28.9, "C and In_d at 400 eV": 2.6, "C_h_GW and In_sv_GW at 900 eV": -2.1}}, {"distance_Å": 1.0, "all_electrons_eV": 47.0, "VASP_eV": {"C and In at 400 eV": 38.21, "C and In_d at 400 eV": 49.23, "C_h_GW and In_sv_GW at 900 eV": 47.05}, "error_in_%": {"C and In at 400 eV": -18.7, "C and In_d at 400 eV": 4.7, "C_h_GW and In_sv_GW at 900 eV": 0.1}}, {"distance_Å": 1.1, "all_electrons_eV": 29.59, "VASP_eV": {"C and In at 400 eV": 26.92, "C and In_d at 400 eV": 31.29, "C_h_GW and In_sv_GW at 900 eV": 29.78}, "error_in_%": {"C and In at 400 eV": -9.0, "C and In_d at 400 eV": 5.8, "C_h_GW and In_sv_GW at 900 eV": 0.7}}, {"distance_Å": 1.2, "all_electrons_eV": 18.24, "VASP_eV": {"C and In at 400 eV": 18.36, "C and In_d at 400 eV": 19.19, "C_h_GW and In_sv_GW at 900 eV": 18.31}, "error_in_%": {"C and In at 400 eV": 0.7, "C and In_d at 400 eV": 5.2, "C_h_GW and In_sv_GW at 900 eV": 0.4}}, {"distance_Å": 1.3, "all_electrons_eV": 10.7, "VASP_eV": {"C and In at 400 eV": 11.85, "C and In_d at 400 eV": 11.06, "C_h_GW and In_sv_GW at 900 eV": 10.7}, "error_in_%": {"C and In at 400 eV": 10.8, "C and In_d at 400 eV": 3.4, "C_h_GW and In_sv_GW at 900 eV": 0.0}}, {"distance_Å": 1.4, "all_electrons_eV": 5.665, "VASP_eV": {"C and In at 400 eV": 6.961, "C and In_d at 400 eV": 5.736, "C_h_GW and In_sv_GW at 900 eV": 5.645}, "error_in_%": {"C and In at 400 eV": 22.9, "C and In_d at 400 eV": 1.2, "C_h_GW and In_sv_GW at 900 eV": -0.4}}, {"distance_Å": 1.5, "all_electrons_eV": 2.351, "VASP_eV": {"C and In at 400 eV": 3.44, "C and In_d at 400 eV": 2.325, "C_h_GW and In_sv_GW at 900 eV": 2.33}}, {"distance_Å": 1.6, "all_electrons_eV": 0.215, "VASP_eV": {"C and In at 400 eV": 1.028, "C and In_d at 400 eV": 0.179, "C_h_GW and In_sv_GW at 900 eV": 0.198}}, {"distance_Å": 1.8, "all_electrons_eV": -1.944, "VASP_eV": {"C and In at 400 eV": -1.547, "C and In_d at 400 eV": -1.956, "C_h_GW and In_sv_GW at 900 eV": -1.954}}, {"distance_Å": 2.0, "all_electrons_eV": -2.664, "VASP_eV": {"C and In at 400 eV": -2.49, "C and In_d at 400 eV": -2.668, "C_h_GW and In_sv_GW at 900 eV": -2.671}}]}, "run_times": ["a free atom's levels in PySCF, in r²SCAN and then Hartree–Fock, to choose its frozen core, 2 runs (1 atoms): 2 to 3 s each on 16 vCPUs (AMD EPYC).", "all-electron runs of a free atom in PySCF: a search of its configurations in r²SCAN, and then LDA, PBE0, ωB97M-V, Hartree–Fock, MP2 and CCSD(T), 2 runs (1 atoms): 6 to 30 s each on 16 vCPUs (AMD EPYC, Intel Xeon).", "all-electron runs of the pair at each distance in PySCF: a search of its configurations in r²SCAN, and then LDA, PBE0, ωB97M-V, Hartree–Fock, MP2 and CCSD(T) (2 atoms): 2,265 s on 32 vCPUs (AMD EPYC).", "a search of the pair's configurations, in all-electron Hartree–Fock in PySCF (2 atoms): 362 s on 16 vCPUs (AMD EPYC).", "all-electron r²SCAN single points without spin in PySCF, of the pair and its atoms (2 atoms): 87 s on 16 vCPUs (AMD EPYC)."]}